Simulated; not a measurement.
{"formula": "KTl2MoF6", "space_group": "Fm-3m", "property": "a calculation that gave no result", "of": {"calculation": "magnetocrystalline anisotropy", "settings": {"functional": "r2SCAN", "self-consistent": false}}, "method": {"name": "magnetocrystalline anisotropy, for the crystal as relaxed in r²SCAN+U (U = 2.7 eV on Mo)", "program": "dft"}, "notes": ["The remaining notes are on the crystal's structure and ground state.", "The gap in r²SCAN+U may be too narrow, but a U on Mo or W can also open a gap in a crystal that is really a metal.", "r²SCAN+U can choose the wrong magnetic order, or give one to a crystal that really has none."], "caution": "The crystal's structure or ground state is in some doubt; see the notes after the results.", "structure": {"cell": {"a": 9.056}, "sites": [["K", "4a", 0, 0, 0], ["Tl", "8c", 0.25, 0.25, 0.25], ["Mo", "4b", 0.5, 0.5, 0.5], ["F", "24e", 0.2731, 0, 0]], "relaxed_in": "r²SCAN+U (U = 2.7 eV on Mo)", "starting_structure": "a measured one from the Crystallography Open Database"}, "ground_state": {"method": "r²SCAN+U", "program": "dft", "energy_above_hull_meV_per_atom": 14, "magnetic_order": "ferromagnetic", "kind_of_order_is_decided_in_this_method": false}, "notes_on_the_results": {"notes": ["It gave no orbital moments. In r²SCAN the spin moments within atomic spheres are Mo 1.70, F 0.04 μB. This calculation leaves out the U, so its moments and gap differ from the ground state's. The net spin moment gives μ₀M = 0.19 T. Without spin–orbit coupling, and on a rough k-mesh, the gap is about 1.1 eV. The crystal and its order are cubic, so to second order in the coupling no direction is favoured. The fourth-order constant that is left isn't calculated. No orbital moments are given, since they come from second variation, which fails for this crystal. The finest k-mesh has 64 points, with a smearing of 0.05 eV.", "The remaining notes are on the crystal's structure and ground state.", "The magnetic order is undecided, since the lowest states are too close to rank with confidence."]}, "run_times": {"this_calculation": ["r²SCAN single point with force-theorem magnetic anisotropy, stopped by an error (10 atoms, 4×4×4 k-mesh, spin-polarised): 8 s on 16 vCPUs (AMD EPYC).", "r²SCAN single point (10 atoms, 4×4×4 k-mesh, spin-polarised): 14 s on 4 vCPUs (AMD EPYC).", "Together these used 3.1 vCPU-minutes."]}}